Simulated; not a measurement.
{"formula": "KScO2", "space_group": "P6_3/mmc", "property": "refractive index and optical absorption", "method": {"name": "r²SCAN by independent particles, moved to HSE06's gap, without excitons, local fields, phonons or spin–orbit coupling", "program": "dft", "known_error": "In our tests on 54 crystals with direct gaps over 1.2 eV, it missed the refractive index measured below the gap by 3% on average, while Abbe numbers were about a quarter too high, and absorption near the edge was often only half the measured."}, "notes": ["The remaining notes are on the crystal's structure and ground state.", "The gap in r²SCAN is typically 20 to 30% too narrow, by our tests."], "structure": {"cell": {"a": 3.211, "c": 12.209}, "sites": [["K", "2c", "1/3", "2/3", 0.25], ["Sc", "2a", 0, 0, 0], ["O", "4f", "1/3", "2/3", 0.589]], "relaxed_in": "r²SCAN", "starting_structure": "a calculated one from the Open Quantum Materials Database"}, "values": {"refractive_index_at_long_wavelengths": 1.85, "electronic_permittivity": 3.43, "refractive_index_at_589_nm": 1.88, "refractive_index_at_589_nm_by_polarisation": {"across c": 1.91, "along c": 1.82}, "birefringence_at_long_wavelengths": 0.08, "birefringence_at_589_nm": 0.086, "abbe_number": 41, "onset_of_direct_absorption_at_1_per_μm_eV": 6.03, "onset_above_band_gap_eV": 0.55, "onset_of_direct_absorption_at_10_per_μm_eV": 6.18, "direct_absorption_at_589_nm_per_μm": 0, "efficiency_of_an_ideal_solar_cell_0.5_μm_thick_by_direct_absorption_percent": 0.0}, "ground_state": {"method": "r²SCAN", "program": "dft", "energy_above_hull_meV_per_atom": 0, "magnetic_order": "none"}, "notes_on_the_results": {"notes": ["Every transition is moved up by 1.23 eV, which makes the least direct gap 6.03 eV, as in HSE06. The band gap in HSE06 is 5.48 eV, and without phonons nothing is absorbed between the two.", "The transition across r²SCAN's least direct gap, at M, is weak: its Kane energy 2|p|²/m is 0.87 eV, as a mean over polarisations (0.00 across c and 2.6 along c). The first transition at that point whose mean Kane energy is 1 eV or more lies 0.12 eV higher.", "Some polarisation reaches 1 per μm at 6.03 eV, and at 6.14 eV all of them do, a spread of 0.11 eV. By axis, it is first reached at 6.14 eV across c and 6.03 eV along c.", "Up to 13 eV, the mean ε₂, smoothed by 0.1 eV, has peaks of 4.9 at 6.9 eV, 3.1 at 8.8 eV and 8.4 at 10.0 eV.", "The onsets share the error of HSE06's gap. In our tests on crystals other than halides to which it gave 4 to 6 eV, HSE06 missed 14 measured band gaps by 0.4 eV on average, nearly always too narrow, and 28 edges of absorption by as much, either way."]}, "run_times": {"this_property": ["HSE06 single point (8 atoms, 72 k-points): 4 s on 16 vCPUs (Intel Xeon).", "r²SCAN single point with independent-particle optics (8 atoms, 243 k-points, 67 bands, k·p interpolation between the k-points): 17 s on 4 vCPUs (Intel Xeon).", "r²SCAN single point with independent-particle optics (8 atoms, 243 k-points, 1 k-point for the optics, 26 empty bands): 6 s on 4 vCPUs (Intel Xeon).", "Together these used 2.6 vCPU-minutes."]}}